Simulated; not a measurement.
{"formula": "Ba2PdSi", "space_group": "R3m", "property": "one free layer's structure and bands, and the energy to peel it off the crystal", "method": {"name": "r²SCAN+rVV10", "program": "dft", "known_error": "In our tests its exfoliation energies lay within the wide scatter of measurements for three crystals and 35% under the one measurement for a fourth, and of gapless layers only graphene has been compared, whose work function it put 0.3 eV too low."}, "notes": ["Energies are for each Å² that the layer has in the crystal.", "The layer's values leave out spin–orbit coupling.", "The layer was relaxed with about 14 Å of vacuum between its images, keeping its symmetry, and wasn't tested for distortions or unstable vibrations. Its cell is converged to about 0.3% by its stress, with any steps made between relaxations in fixed cells.", "The space group and the ground state are the bulk crystal's, as are the sizes of the errors in the later notes, though their warnings about the method hold for the layer too."], "caution": "Some of these results are doubtful; see the notes after them.", "values": {"exfoliation_energy_meV_per_Å2": 32.3, "exfoliation_energy_meV_per_atom": 136, "layer_band_gap_eV": 0.0, "layer_work_function_eV": 2.64, "layer_magnetic_order": "none", "layer_thickness_between_outermost_nuclei_Å": 4.02, "layer_strain_when_freed_percent": 1.9, "layer_spacing_in_the_crystal_Å": 8.86, "shortest_contact_between_layers_Å": 5.26}, "structure": {"free_layer": {"layer_group_in_its_standard_setting": "p-6m2", "cell": {"a": 4.489, "b": 4.489, "gamma": 120.0}, "columns": ["element", "x", "y", "height_Å"], "atoms": [["Ba", 0.0, 0.0, -2.011], ["Ba", 0.0, 0.0, 2.011], ["Pd", 0.6667, 0.3333, 0.0], ["Si", 0.3333, 0.6667, 0.0]], "relaxed_in": "r²SCAN+rVV10"}, "bulk_crystal": {"cell": {"a": 4.405, "c": 26.588}, "sites": [["Ba", "3a", 0, 0, 0], ["Ba", "3a", 0, 0, 0.16], ["Pd", "3a", 0, 0, 0.4133], ["Si", "3a", 0, 0, 0.7467]], "relaxed_in": "r²SCAN+rVV10", "starting_structure": "a calculated one from the Alexandria database"}}, "ground_state": {"method": "r²SCAN+rVV10", "program": "dft", "energy_above_hull_meV_per_atom": 40, "magnetic_order": "none"}, "notes_on_the_results": {"notes": ["Those differ slightly, which adds to the error of any difference between the runs, and can by itself fail a check.", "The layer's bands touch or nearly do, so in this method any gap is under 0.05 eV.", "The shortest contact between the crystal's layers is Ba–Ba, which may be partly a chemical bond, unlike those in the van der Waals crystals of our tests.", "The remaining notes are on the crystal's structure and ground state.", "The crystal's relaxation began in space group Cm with 4 atoms in the primitive cell, and ended within 0.03 Å of the higher symmetry of space group R3m."]}, "run_times": {"this_property": ["r²SCAN+rVV10 single point, 2 runs (4 atoms, 1,352 k-points): 25 to 27 s each on 16 vCPUs (AMD EPYC).", "r²SCAN+rVV10 single point, 2 runs (4 atoms, 169 k-points, cell with vacuum): 23 to 36 s each on 4 vCPUs (AMD EPYC).", "r²SCAN+rVV10 single point, 2 runs (4 atoms, 169 k-points, spin-polarised, cell with vacuum): 37 to 41 s each on 16 vCPUs (AMD EPYC).", "r²SCAN+rVV10 relaxation in a fixed cell (4 atoms, 169 k-points, spin-polarised, cell with vacuum, 4 steps): 82 s on 16 vCPUs (AMD EPYC).", "r²SCAN+rVV10 relaxation in a fixed cell, 2 runs (4 atoms, 169 k-points, cell with vacuum): 61 s (3 steps) and 82 s (4 steps) on 4 vCPUs (AMD EPYC).", "r²SCAN+rVV10 single point with band energies (4 atoms, 169 k-points, bands at 91 k-points, cell with vacuum): 49 s on 4 vCPUs (AMD EPYC).", "Together these used 73 vCPU-minutes."]}}